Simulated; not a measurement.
{"formula": "Ra2CeNbO6", "space_group": "C2/m", "property": "refractive index and optical absorption", "method": {"name": "r²SCAN+U by independent particles, moved to HSE06's gap, without excitons, local fields, phonons or spin–orbit coupling", "program": "dft", "known_error": "We have no test on magnets, and in our tests on 54 other crystals with direct gaps over 1.2 eV, it missed the refractive index measured below the gap by 3% on average."}, "notes": ["Spin–orbit coupling, which is left out, splits a partly filled f shell, and may change the gap and this spectrum markedly.", "The onsets share the error of HSE06's gap. We have no test on such magnets, and in our tests on 44 magnetic insulators of 3d metals HSE06 missed the measured gap by 0.7 eV on average.", "Coordinates of k are in the reciprocal axes of the conventional cell.", "The remaining notes are on the crystal's structure and ground state.", "Nearly all the compounds of Ra from which the hull is built are copies of like elements' compounds, so a missing competing phase is likelier than usual.", "In our tests on UO₂, CeO₂ and CeF₃, the gap in r²SCAN+U was about 1 to 3 eV too narrow (against the measured gaps in Chen and Kaltsoyannis, J. Phys. Chem. C 126, 11426, 2022; Lukens et al., Chemical Science, 2023; and Itoh et al., Journal of Luminescence, 2009).", "r²SCAN+U can choose the wrong magnetic order, or give one to a crystal that really has none."], "caution": "Some of these results are doubtful; see the notes after them.", "values": {"refractive_index_at_long_wavelengths": 2.04, "electronic_permittivity": 4.16, "refractive_index_at_589_nm": 2.09, "birefringence_at_long_wavelengths": 0.005, "birefringence_at_589_nm": 0.008, "abbe_number": null, "onset_of_direct_absorption_at_1_per_μm_eV": 4.69, "onset_above_band_gap_eV": 2.71, "onset_of_direct_absorption_at_10_per_μm_eV": 5.83, "direct_absorption_at_589_nm_per_μm": 0.17, "efficiency_of_an_ideal_solar_cell_0.5_μm_thick_by_direct_absorption_percent": 3.6}, "structure": {"cell": {"a": 10.666, "b": 6.156, "c": 6.177, "beta": 125.32}, "sites": [["Ra", "4i", 0.2496, 0, 0.7489], ["Ce", "2a", 0, 0, 0], ["Nb", "2d", 0, 0.5, 0.5], ["O", "4i", 0.2708, 0, 0.2389], ["O", "8j", 0.0164, 0.2699, 0.2876]], "relaxed_in": "r²SCAN+U (U = 1 eV on Ce)", "starting_structure": "a guess, made by putting other elements into another crystal's structure, with its cell estimated from like compounds, by learned potentials and a fit to DFT's volumes"}, "ground_state": {"method": "r²SCAN+U", "program": "dft", "energy_above_hull_meV_per_atom": 0, "magnetic_order": "ferromagnetic", "kind_of_order_is_decided_in_this_method": false}, "notes_on_the_results": {"notes": ["Every transition is moved up by 1.50 eV, which makes the least direct gap 1.98 eV, as in HSE06. That is also its band gap, to within 0.02 eV.", "The transition across r²SCAN+U's least direct gap, at the zone-boundary point k = (1, 0, 0), is forbidden or nearly so: its Kane energy 2|p|²/m is under 0.01 eV. No transition at that point up to 3.0 eV higher has a mean Kane energy of 1 eV.", "Direct absorption that is under 1 per μm, but can still matter in a thick piece, begins at the least direct gap of 1.98 eV.", "The polarisations' onsets lie close together: their spread, from where one reaches 1 per μm to where all do, is 0.02 eV.", "Up to 9 eV, the mean ε₂, smoothed by 0.1 eV, has a peak of 8.2 at 6.6 eV.", "Light of 589 nm lies above the direct gap, so the index there is the real part of a complex one, which we haven't tested and which can change fast with the wavelength. The mean index rises by 0.0218 from 656 to 486 nm, for an Abbe number of 49.8, which doesn't count, since the crystal absorbs at or near those wavelengths.", "Sunlight (AM1.5G) offers 15.2 mA/cm² above the band gap of 1.97 eV, of which a film 500 nm thick on a mirror, with no reflection at its front, absorbs 2.4. With only the radiative loss of a perfect absorber with that gap, a film's efficiency would be 3.6%. That is as uncertain as the absorption near the edge.", "The shift exceeds the gap that it corrects, so the strength of the absorption near the edge is uncertain. Where that absorption is strong, the index is uncertain too, even at long wavelengths. In a magnet one shift for all transitions is crude, and those within an ion's own shell, which colour many such crystals, are missing. r²SCAN+U misplaces the f levels of Ce, so the transitions from or to them are unreliable.", "The remaining notes are on the crystal's structure and ground state.", "The magnetic order is undecided, since the lowest states are too close to rank with confidence."]}, "run_times": {"this_property": ["HSE06 single point with band energies (10 atoms, 48 k-points, bands at 7 k-points, spin-polarised): 7.2 min on 16 vCPUs (AMD EPYC).", "r²SCAN+U single point with independent-particle optics, 2 runs (10 atoms, 6×6×6 k-mesh, spin-polarised): 57 s (1 k-point for the optics, 40 empty bands) and 12 min (62 empty bands, k·p interpolation between the k-points) on 16 vCPUs (Intel Xeon).", "Together these used 5.3 vCPU-hours."]}}